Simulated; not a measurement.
{"formula": "LiSrPuSe3", "space_group": "P2_1/m", "property": "orbital make-up of the electronic states", "method": {"name": "r²SCAN+rVV10, with Löwdin's projections of the states", "program": "our DFT code", "known_error": "In our tests on 61 crystals, our DFT code and VASP agreed within 0.05 eV on a centre and 1 point on a share nine times in ten, but another choice of orbitals often changes a share by 10 to 60% of itself, and typically moves a centre by 0.1 eV, or by 0.3 for an early metal's d and 0.7 for a metal's p."}, "notes": ["Our DFT code projects the states on free atoms' orbitals, made orthogonal by Löwdin's method, and our own script averages over energy, so counts and shares are approximate.", "A shell's centre is the mean energy of the middle 80% of its filled states, over all its element's atoms, and its marks are the means around their 10% and 90% points. Its count includes its share of the bonds, so a formally empty shell has one too.", "Energies are from the valence-band top, and states are counted down to −12 eV, or −17 for Pu 6d and Se 4p. A shell may have gaps between its marks, so its centre is a mean and needn't be a level. Weight in a distant band can pull a mark far out, and the centre too.", "In reality the 5f states of Pu are much changed by spin–orbit coupling and by correlation, which are left out, so their figures are only a rough guide.", "The shares of the highest filled and the lowest empty state are means over any states that are degenerate with them. Those within 0.3 eV can differ, since a flatter band nearby can outweigh that state.", "The rest of the states lies in shells that aren't named, such as most elements' outer s, or in no orbital, as between the atoms. Most metals' empty p shells aren't projected on, so their neighbours' counts and shares take in part of that weight.", "The empty d shell of Sr is projected on for the shares, and not for the counts.", "The d shells of Sr and Pu are wide enough to take in part of the neighbours' states, so their weight in the filled states can be too high.", "These states are calculated without spin–orbit coupling, which would split Se 4p.", "The remaining notes are on the crystal's structure and ground state.", "A partly filled 5f shell has several states in r²SCAN, and a calculation can end in one that is up to 0.1 eV per atom above the lowest, with another gap and another ranking of the magnetic orders.", "r²SCAN puts the filled 5f levels of plutonium too high and the empty ones too low, so the real gap may be much wider than r²SCAN's.", "r²SCAN+rVV10 can choose the wrong magnetic order, or give one to a crystal that really has none."], "caution": "The crystal's structure or ground state is in some doubt; see the notes after the results.", "structure": {"cell": {"a": 8.655, "b": 4.213, "c": 8.989, "beta": 102.29}, "sites": [["Li", "2e", 0.0859, 0.25, 0.0854], ["Sr", "2e", 0.1836, 0.25, 0.7338], ["Pu", "2e", 0.6689, 0.25, 0.6666], ["Se", "2e", 0.1064, 0.25, 0.3674], ["Se", "2e", 0.5665, 0.25, 0.3327], ["Se", "2e", 0.7895, 0.25, 0.9925]], "relaxed_in": "r²SCAN+rVV10", "starting_structure": "a calculated one from the Alexandria database"}, "values": {"filled_shells": {"Pu 6d": {"electrons_per_atom": 2.1, "centre_eV": null, "lower_mark_eV": null, "upper_mark_eV": -2.0}, "Pu 5f": {"electrons_per_atom": 5.3, "centre_eV": -0.88, "lower_mark_eV": -2.1, "upper_mark_eV": -0.4}, "Se 4p": {"electrons_per_atom": 4.9, "centre_eV": -2.64, "lower_mark_eV": -3.8, "upper_mark_eV": -1.6}}, "shares_within_0.3_eV_of_the_valence_band_top_percent": {"Pu 5f": 76, "Se 4p": 20, "Sr 4d": 2, "Pu 6d": 1, "the rest": 1}, "shares_within_0.3_eV_of_the_conduction_band_bottom_percent": {"Pu 5f": 90, "Se 4p": 4, "Sr 4d": 2, "Pu 6d": 2, "the rest": 1}, "shares_of_the_highest_filled_state_percent": {"Pu 5f": 49, "Se 4p": 48, "Sr 4d": 1, "the rest": 1}, "shares_of_the_lowest_empty_state_percent": {"Pu 5f": 99, "Sr 4d": 1}, "other_spins_edge_below_the_valence_band_top_eV": 1.21, "other_spins_edge_above_the_conduction_band_bottom_eV": 0.63, "top_and_bottom_have_opposite_spins": false}, "ground_state": {"method": "r²SCAN+rVV10", "program": "our DFT code", "energy_above_hull_meV_per_atom": 49, "magnetic_order": "ferromagnetic", "kind_of_order_is_decided_in_this_method": false}, "notes_on_the_results": {"notes": ["Part of Pu 6d lies far down, among the s bands, which pull its lower mark down to −12.8 eV, and can pull its centre too, which comes out at −4.57 eV, so neither is given as a value.", "The remaining notes are on the crystal's structure and ground state.", "The ground state's moments on plutonium are the spins alone, without the orbital moments that spin–orbit coupling brings. The real moments on plutonium, and their order, may be quite different, or they may vanish.", "The magnetic order is undecided, since the lowest states are too close to rank with confidence."]}, "run_times": {"this_property": ["Our DFT code, r²SCAN+rVV10 single point with density of states, 2 runs (12 atoms, 112 k-points, 637-point k-mesh for the density of states, spin-polarised): 2.8 to 3.1 min each on 16 vCPUs (Intel Xeon).", "Of these, the runs added for the analysis of the shells (methods run: r²SCAN+rVV10) used 50 vCPU-minutes.", "Of these, the runs added for the analysis of the band edges (methods run: r²SCAN+rVV10) used 45 vCPU-minutes.", "A calculation may also rest on runs that weren't added for it."]}}